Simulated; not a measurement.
{"step": "MoF3* → MoF2* + F*", "face": "Mo(110)", "about": "Part of a network of reactions for the thermal atomic layer deposition of Mo on itself. The slab was cut from the crystal at rev-vdW-DF2's lattice (a = 3.149 Å), and is 6.7 Å thick, with its lowest 50% of atoms held. In rev-vdW-DF2's tests of this slab with Cl, CO and an adatom, a finer k-mesh than the energies' moved an energy of adsorption by up to 0.03 eV (1.5%), a wider cell (where the site was the same) by 0.02 eV (0.8%), and more held layers by 0.02 eV (0.9%), where the percentages are of those energies' mean size. ", "method": "Plane-wave PAW DFT in our DFT code. rev-vdW-DF2 made the structures and vibrations, from starts that learned potentials proposed, and r²SCAN+rVV10, optB88-vdW and RPBE are single points on those structures. optB88-vdW is close kin to rev-vdW-DF2, so their agreement shows little, and RPBE has no dispersion, so it binds large fragments too weakly. A star marks what is adsorbed. Each fragment is alone in its cell on a clean face, where a film that grows is crowded and rough. Energies are electronic, with no zero-point energy unless they say so. The slab is Mo64, with its lowest 32 atoms held, in a cell of 1.12 nm² by 22.5 Å, with a dipole correction. Its k-mesh is 2×2 shifted for structures and 3×3 for energies, which are extrapolated from a Gaussian smearing of 0.2 eV. Each energy had a search for lower electronic states. rev-vdW-DF2's also tested for a magnet, and the other methods have spin only where it found one. Wavenumbers are with the slab held still, so by the reduced mass the stretch of a bond to one of its atoms is too low, by up to about half where that atom is much the lighter. Reactants and products are each at their lowest found, and apart, from runs that aren't among those timed here. Atoms count as bonded within 1.22 times the sum of their covalent radii plus 0.1 Å, and hollows of different stacking aren't told apart.", "search": "The learned potential PET-MAD began 18 scans and 40 guesses with the bonds half made, and refined the lowest, which it also tried at 24 other places. Another learned potential climbed from 32 copies of the lowest tops. DFT tried 4 of the lowest paths, and a lower one may exist. Moves between sites and conformers are taken to be faster than the step. One calculator jumped between all these structures, which is the likely cause of any warning on its trajectory's energy.", "known_errors": ["Against 15 barriers of small molecules on Ru, Rh, Ir and NiAl, derived from measurements (three are those of functionals that match molecular beams, one of them RPBE), the mean absolute error was 0.41 eV (46% of the mean size) in rev-vdW-DF2, 0.50 (55%) in r²SCAN+rVV10, 0.35 (39%) in optB88-vdW and 0.16 (18%) in RPBE. On average rev-vdW-DF2 put the 7 from the gas 0.56 eV (77%) too low, the 5 splittings on the surface 0.29 eV (31%) too low and the 3 recombinations 0.28 eV (22%) too high. In rev-vdW-DF2, 29 differences between them of over 0.2 eV (0.87 on average) were 58% off, and 86% had the right sign. So rev-vdW-DF2 missed our pass mark (0.2 eV and 25%, with differences under 50% off and 85% right in sign). RPBE met it. Trends between faces are barely tested. No measured case had a halogen, a precursor or a large ligand, or was on Mo or a silicide.", "In all 26 whole reactions that were checked against tabulated enthalpies (of metal halides, carbonyls and RuO₄), all four methods put the way from the gaseous precursor to the film too far uphill, by a mean 1.6 to 1.9 eV a molecule (47% to 57% of the mean size). Their spread doesn't show this error, and how it's shared among the steps is unknown.", "A random 162 steps were searched again on PET-MAD alone, about three times as hard and from another seed. In rev-vdW-DF2 its top was over 0.1 eV lower (about 14% of a typical barrier) in 24, and that much higher in 11. Only 10 of the lower ones were converged saddles that lead to the products, and those were at most 0.5 eV lower.", "As a test of the program alone, VASP made r²SCAN+rVV10 single points on the same structures for 1099 steps of smaller fragments without spin. Its barriers differed from our DFT code's by a mean 0.004 eV (0.6% of their mean size), and by at most 0.03."], "outcome": "The top is a saddle that was converged on DFT's forces, with a negative curvature along its mode. DFT relaxations from its two sides gave the structures before and after it. Those could stop at 0.05 eV/Å, so either may be a shelf and no true minimum.", "top_above_the_reactants_eV": {"rev-vdW-DF2": 0.35, "r²SCAN+rVV10": 0.34, "optB88-vdW": 0.33, "RPBE": 0.53, "range": "0.20 eV, 52% of their mean size (0.02 eV without RPBE)"}, "reaction_energy_eV": {"rev-vdW-DF2": -0.44, "r²SCAN+rVV10": -0.51, "optB88-vdW": -0.47, "RPBE": -0.25, "range": "0.26 eV, 62% of their mean size (0.07 eV without RPBE)", "signs": "agree"}, "rates": {"about": "By transition-state theory, at kT/h over the highest in free energy of the top and the two sides, with no tunnelling, diffusion or count of equivalent paths. Where two fragments meet, a constant is per site, and is to be multiplied by both coverages. The adsorbate's atoms vibrate harmonically on a rigid slab, with imaginary modes and those under 50 cm⁻¹ raised to that, which understates the entropy of what is loosely bound.", "°C": [200, 300, 400], "forward": {"rev-vdW-DF2_zero_point_change_to_the_top_eV": -0.03, "rev-vdW-DF2_prefactor_over_the_top_at_300_°C_per_s": "3.4e+12", "log10_rate_constant_per_s": {"rev-vdW-DF2": [9.0, 9.7, 10.1], "r²SCAN+rVV10": [9.2, 9.8, 10.2], "optB88-vdW": [9.2, 9.8, 10.3], "RPBE": [7.1, 8.1, 8.8], "range": [2.1, 1.7, 1.5], "range_without_RPBE": [0.2, 0.1, 0.2]}}, "backward": {"rev-vdW-DF2_zero_point_change_to_the_top_eV": -0.01, "rev-vdW-DF2_prefactor_over_the_top_at_300_°C_per_s": "4.8e+12", "log10_rate_constant_per_s": {"rev-vdW-DF2": [4.3, 5.8, 6.8], "r²SCAN+rVV10": [3.8, 5.3, 6.5], "optB88-vdW": [4.2, 5.7, 6.8], "RPBE": [4.5, 5.9, 6.9], "range": [0.7, 0.6, 0.4], "range_without_RPBE": [0.5, 0.5, 0.3]}}}, "in_rev-vdW-DF2": {"apart": {"MoF3*": "Mo to 4 Mo; F to 1 Mo (×2)", "MoF2*": "Mo to 4 Mo; F to 1 Mo (×2)", "F*": "F to 3 Mo"}, "along_the_path": {"before": {"eV_against_the_top_on_the_structures_mesh": -0.03, "parting_Mo1–F2_Å": 2.13, "bonded": "Mo to 4 Mo; F to 1 Mo (×3)"}, "top": {"eV_against_the_top_on_the_structures_mesh": 0.0, "parting_Mo1–F2_Å": 2.26, "bonded": "Mo to 4 Mo; F to 1 Mo (×3)"}, "after": {"eV_against_the_top_on_the_structures_mesh": -0.84, "parting_Mo1–F2_Å": 4.95, "bonded": "Mo to 4 Mo; F to 3 Mo; F to 1 Mo (×2)"}}, "at_the_top": {"bonds_to_the_slab_Å": {"Mo1–Mo(s)": [2.44, 2.55, 2.85, 2.94], "F2–Mo(s)": [2.12], "F3–Mo(s)": [2.22], "F4–Mo(s)": [2.15]}, "own_bonds_Å": {"Mo1–F2": 2.26, "Mo1–F3": 2.0, "Mo1–F4": 2.03}, "bader_charge_e": -1.19, "bader_charges_e": {"Mo1": 0.9, "F2": -0.71, "F3": -0.69, "F4": -0.69}, "work_function_eV": {"clean": 4.84, "with_it": 4.86}, "d_band_centre_of_the_bonded_atoms_when_clean_eV": -0.21, "largest_move_of_a_slab_atom_Å": 0.12, "wavenumbers_cm-1": "93i 90 109 118 146 200 219 235 284 374 452 492", "structure_Å": "Mo1 0.00 0.00 1.91; F2 0.77 2.12 2.06; F3 1.62 -1.10 2.32; F4 -1.65 1.14 2.22; Mo(s) -0.91 -1.24 0.01; Mo(s) -1.85 1.39 0.09; Mo(s) 1.87 -1.19 0.12; Mo(s) 1.01 1.44 0.07"}}, "run_times": ["a search for a fragment's poses with the learned potential PET-MAD (68 atoms): 192 s on 16 vCPUs (AMD EPYC).", "a search for a step's saddles with the learned potential PET-MAD (68 atoms): 622 s on 16 vCPUs (AMD EPYC).", "rev-vdW-DF2 search for a saddle and its ends in our DFT code, with the learned potential PET-MAD choosing the steps, 2 runs (68 atoms): 451 to 722 s each on 16 vCPUs (AMD EPYC).", "rev-vdW-DF2 relaxation of a slab in our DFT code (64 atoms): 29 s on 16 vCPUs (AMD EPYC).", "rev-vdW-DF2 single point on a slab in our DFT code, with a search for lower electronic states, 3 runs (64 to 68 atoms): 19 to 242 s each on 16 vCPUs (AMD EPYC).", "r²SCAN+rVV10 single point on a slab in our DFT code, with a search for lower electronic states, 2 runs (64 to 68 atoms): 123 to 126 s each on 16 vCPUs (AMD EPYC).", "optB88-vdW single point on a slab in our DFT code, with a search for lower electronic states, 2 runs (64 to 68 atoms): 37 to 50 s each on 16 vCPUs (AMD EPYC).", "RPBE single point on a slab in our DFT code, with a search for lower electronic states, 2 runs (64 to 68 atoms): 32 to 34 s each on 16 vCPUs (AMD EPYC).", "searches for saddles and their ends with a learned potential, and not DFT (68 atoms): 29 s on one shared H100.", "rev-vdW-DF2 force constants of an adsorbate by finite differences in our DFT code (68 atoms): 258 s on 16 vCPUs (AMD EPYC)."]}